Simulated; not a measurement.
{"formula": "Ba6NiAu2", "space_group": "Pnnm", "property": "orbital make-up of the electronic states", "method": {"name": "r²SCAN, with Löwdin's projections of the states", "program": "our DFT code", "known_error": "In our tests on 61 crystals, our DFT code and VASP agreed within 0.05 eV on a centre and 1 point on a share nine times in ten, but another choice of orbitals often changes a share by 10 to 60% of itself, and typically moves a centre by 0.1 eV, or by 0.3 for an early metal's d and 0.7 for a metal's p."}, "notes": ["Our DFT code projects the states on free atoms' orbitals, made orthogonal by Löwdin's method, and our own script averages over energy, so counts and shares are approximate.", "A shell's centre is the mean energy of the middle 80% of its filled states, over all its element's atoms, and its marks are the means around their 10% and 90% points. Its count includes its share of the bonds, so a formally empty shell has one too.", "Energies are from the Fermi level, and states are counted down to −12 eV, or −17 for Ba 5p. A shell may have gaps between its marks, so its centre is a mean and needn't be a level. Weight in a distant band can pull a mark far out, and the centre too.", "Densities of states are of both spins, and are converged to about 5%, except beside narrow peaks and in dips. Those at the Fermi level are averaged over about 0.1 eV, so beside a steep edge they take in its tail.", "The rest of the states lies in shells that aren't named, such as most elements' outer s, or in no orbital, as between the atoms. Most metals' empty p shells aren't projected on, so their neighbours' counts and shares take in part of that weight.", "The empty d shell of Ba is projected on for the shares, and not for the counts.", "The d shell of Ba is wide enough to take in part of the neighbours' states, so its weight at the Fermi level can be too high.", "These states are calculated without spin–orbit coupling, which would split Au 5d and Ba 5p."], "values": {"filled_shells": {"Ba 5p": {"electrons_per_atom": 6.0, "centre_eV": -14.47, "lower_mark_eV": -14.7, "upper_mark_eV": -14.3}, "Ni 3d": {"electrons_per_atom": 9.2, "centre_eV": -1.47, "lower_mark_eV": -1.5, "upper_mark_eV": -1.4}, "Au 5d": {"electrons_per_atom": 9.8, "centre_eV": -4.85, "lower_mark_eV": -4.9, "upper_mark_eV": -4.8}}, "states_at_the_fermi_level_per_eV_per_atom": 0.63, "mean_states_per_eV_per_atom_in_ranges_from_the_fermi_level": {"−1.5 to 0 eV": 1.17, "−0.3 to 0 eV": 0.58, "0 to 0.3 eV": 0.73, "0 to 1.5 eV": 1.52}, "shares_at_the_fermi_level_percent": {"Ba 5d": 63, "Ni 3d": 2, "Au 5d": 1, "the rest": 34}, "states_at_the_fermi_level_per_eV_per_atom_of_its_element": {"Ba 5d": 0.6, "Ni 3d": 0.11, "Au 5d": 0.015}}, "structure": {"cell": {"a": 7.617, "b": 8.075, "c": 13.758}, "sites": [["Ba", "4g", 0.2219, 0.3226, 0], ["Ba", "8h", 0.234, 0.8399, 0.1599], ["Ni", "2a", 0, 0, 0], ["Au", "4f", 0, 0.5, 0.1767]], "relaxed_in": "r²SCAN", "starting_structure": "a calculated one from the Alexandria database"}, "ground_state": {"method": "r²SCAN", "program": "our DFT code", "energy_above_hull_meV_per_atom": 35, "magnetic_order": "none"}, "notes_on_the_results": {"notes": ["Within 1.5 eV of the Fermi level the density of states, per eV and atom and averaged over about 0.1 eV, is highest (5.56) at −1.45 eV. It stays above half of that from −1.58 to −1.38 eV, which reaches beyond those 1.5 eV. Within 1.5 eV of the Fermi level it is lowest (0.44) at −0.30 eV."]}, "run_times": {"this_property": ["Our DFT code, r²SCAN single point with density of states, 2 runs (18 atoms, 75 k-points, 360-point k-mesh for the density of states): 85 to 95 s each on 16 vCPUs (AMD EPYC).", "Of these, the runs added for the analysis of the shells (methods run: r²SCAN) used 25 vCPU-minutes.", "Of these, the runs added for the analysis of the Fermi level (methods run: r²SCAN) used 23 vCPU-minutes.", "A calculation may also rest on runs that weren't added for it."]}}